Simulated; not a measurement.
{"formula": "TiRuSi", "space_group": "Ima2", "property": "surface energy and work function", "of": {"face": "(1 1 0)", "termination": "half a plane of Ru, with Ti at 0.16 Å beneath it as cut"}, "method": {"name": "r²SCAN on a slab", "program": "dft", "known_error": "In our r²SCAN tests, work functions were 0.2 eV too low on average and up to 0.7 (37 faces of 16 crystals), and five elements' mean surface energies within 21% of measurement; compounds' are untested."}, "notes": ["The surface stress is rough: in our test on one face of a metal, it went from 0.8 to 1.9 N/m with the mesh and the thickness.", "The cut leaves half of one plane on each side, and a face that ends in a whole plane can have very different values.", "The cut breaks 21.1 Ti–Ru (2.76 to 3.23 Å), 14.1 Ti–Si (2.61 to 2.63 Å), 9.4 Ru–Si (2.40 to 2.47 Å), 9.4 Ti–Ti (3.18 to 3.28 Å) and 4.7 Ru–Ru (2.83 to 2.86 Å) bonds per nm², for the two new faces together.", "The slab is bare and stoichiometric. A learned potential (PET-OMat) chose its cut and starting positions, from which r²SCAN relaxed it. A reconstruction may have been missed, and no other thickness was tried."], "caution": "The crystal's structure or ground state is in some doubt; see the notes after the results.", "values": {"surface_energy_J_per_m2": 2.54, "work_function_eV": 3.86, "tensile_surface_stress_averaged_over_directions_N_per_m": -0.8, "outer_atoms_move_out_from_slab_middle_A": {"Ru": -0.42}}, "structure": {"cell": {"a": 7.056, "b": 11.141, "c": 6.458}, "sites": [["Ti", "4b", 0.25, 0.004, 0], ["Ti", "4b", 0.25, 0.2238, 0.3526], ["Ti", "4b", 0.25, 0.6954, 0.8797], ["Ru", "4a", 0, 0, 0.3294], ["Ru", "8c", 0.035, 0.6263, 0.2071], ["Si", "4b", 0.25, 0.031, 0.5902], ["Si", "8c", 0.0072, 0.6675, 0.5786]], "relaxed_in": "r²SCAN", "starting_structure": "a measured one from the Crystallography Open Database", "slab": {"atoms": 72, "thickness_A": 11.9, "surface_cell": {"a": 6.46, "b": 13.19, "gamma": 90.0}}}, "ground_state": {"method": "r²SCAN", "program": "dft", "energy_above_hull_meV_per_atom": 0, "magnetic_order": "none"}, "notes_on_the_results": {"notes": ["Another cut of this face gives 2.56 J/m², as the mean of its two sides.", "The remaining notes are on the crystal's structure and ground state.", "Learned potentials relaxed some other structures of this formula and put them higher, and DFT didn't calculate them, so one may still be lower."]}, "run_times": {"this_property": ["The learned potential PET-OMat, first guess at the structure, which DFT may not use (18 atoms): 11 s on 4 vCPUs (AMD EPYC).", "The learned potential PET-OMat, screening and relaxations of candidate slabs, 4 runs (at most 112 atoms): from 1.9 min (1 face) to 4.1 min (13 faces) on 16 vCPUs, summing to 11 min.", "r²SCAN relaxation in a fixed cell, 5 runs (cell with vacuum): from 48 s (36 atoms, 36 k-points, 6 steps) to 2.2 min (72 atoms, 18 k-points, 7 steps) on 16 vCPUs (AMD EPYC), summing to 7.5 min.", "r²SCAN single point, 7 runs: from 40 s (36 atoms, 64 k-points, cell with vacuum) to 4.0 min (36 atoms, 495 k-points) on 16 vCPUs (AMD EPYC), summing to 13 min.", "r²SCAN single point, 2 runs (18 atoms): 4.7 min (792 k-points) and 10 min (896 k-points) on 4 vCPUs (AMD EPYC).", "Together these used 9.4 vCPU-hours.", "These runs were for 5 cuts of its faces together."]}}